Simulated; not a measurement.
{"formula": "LiPd2Al4", "space_group": "R-3m", "property": "electric field gradients and quadrupole couplings", "method": {"name": "r²SCAN", "program": "our DFT code", "known_error": "In our tests on 74 crystals, 83 quadrupole couplings of various elements lay typically 10% from the measured ones, and within 25% four times in five, though small ones can be far off."}, "notes": ["The gradients are for atoms at rest. Vzz is the tensor's principal value of largest size. A coupling is the size of eQVzz/h, for the isotope's tabulated quadrupole moment Q (Stone, IAEA, INDC(NDS)-0833, 2021). A site's number counts its element's sites in the structure's order.", "The gradient at Pd is what is left of large parts that cancel. In our repeats of gradients over 0.3 × 10²¹ V/m² that passed our other checks, our DFT code's and VASP's sizes differed by over a quarter at 3 of 36 sites of Pd and 12 of 55 of Pt."], "caution": "Some of these results are doubtful; see the notes after them.", "structure": {"cell": {"a": 4.251, "c": 20.533}, "sites": [["Li", "3a", 0, 0, 0], ["Pd", "6c", 0, 0, 0.2527], ["Al", "6c", 0, 0, 0.1291], ["Al", "6c", 0, 0, 0.3826]], "relaxed_in": "r²SCAN", "starting_structure": "a guess, made by putting other elements into another crystal's structure, and relaxing or resizing it with learned potentials"}, "values": {"sites": {"Li": {"Vzz_1e21_V_per_m2": 0.0}, "Pd": {"Vzz_1e21_V_per_m2": 1.17, "asymmetry": 0.0, "isotope": "105Pd", "quadrupole_coupling_size_MHz": 18.7, "highest_NQR_line_MHz": 5.62}, "Al1": {"Vzz_1e21_V_per_m2": -0.93, "asymmetry": 0.0, "Vzz_axis": "along c (along its bonds to Li and Pd)", "isotope": "27Al", "quadrupole_coupling_size_MHz": 3.29, "highest_NQR_line_MHz": 0.987}, "Al2": {"Vzz_1e21_V_per_m2": 1.61, "asymmetry": 0.0, "Vzz_axis": "along c (towards a neighbouring Pd)", "isotope": "27Al", "quadrupole_coupling_size_MHz": 5.72, "highest_NQR_line_MHz": 1.72}}}, "ground_state": {"method": "r²SCAN", "program": "our DFT code", "energy_above_hull_meV_per_atom": 0, "magnetic_order": "none"}, "notes_on_the_results": {"notes": ["By Löwdin's projections, Al1's p orbital along the axis of Vzz holds 0.79 electrons, and the two across it 0.71 each on average; Al2's p orbital along the axis of Vzz holds 0.70 electrons, and the two across it 0.81 each on average. These counts move charge from anions to cations, so they compare only between sites with like neighbours, and to about 0.03 electron. In our tests an imbalance of under 0.2 electron followed the gradient poorly.", "At Li, Vzz is under 0.005 in size, and is counted as zero.", "At Pd, a coarser mesh of k-points may change the gradient by up to a quarter, or by 0.04 × 10²¹ V/m² where it is small."]}, "run_times": {"this_property": ["Our DFT code, r²SCAN single point with electric field gradients (7 atoms, 4,000 k-points): 11 s on 16 vCPUs (Intel Xeon).", "Our DFT code, r²SCAN single point with electric field gradients (7 atoms, 2,048 k-points): 21 s on 4 vCPUs (Intel Xeon).", "Our DFT code, r²SCAN single point (7 atoms, 864 k-points): 16 s on 4 vCPUs (Intel Xeon).", "Together these used 5.4 vCPU-minutes."]}}